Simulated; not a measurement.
{"formula": "NaAu3ZrSe4", "space_group": "P-43m", "property": "effective masses", "method": {"name": "r²SCAN+rVV10 without spin–orbit coupling or phonons, as the bare bands' conductivity masses, averaged over each edge's carriers at 300 K", "program": "The DFT code and BoltzTraP2 26.3.1"}, "notes": ["The distance to the next band is the least at one k-point, among the states within 0.1 eV of the edge.", "A density-of-states mass gives the effective density of states at 300 K, and can lie under the conductivity mass where a band isn't parabolic.", "Spin–orbit coupling on its heavy atoms can change the masses markedly.", "Spin–orbit coupling splits a degenerate valence top, and in our tests on nine cubic crystals made the holes' density-of-states mass 1.8 times lighter."], "caution": "Some of these results are doubtful; see the notes after them.", "values": {"electron_mass_mₑ": 0.11, "electron_density_of_states_mass_mₑ": 0.1, "effective_density_of_conduction_states_at_300_K_per_cm3": 8.3e+17, "conduction_bottom_at": "Γ", "distance_to_the_next_conduction_band_eV": 1.83, "hole_mass_mₑ": 0.62, "hole_density_of_states_mass_mₑ": 1.3, "effective_density_of_valence_states_at_300_K_per_cm3": 3.7e+19, "valence_top_at": "R", "distance_to_the_next_valence_band_eV": 0.0}, "structure": {"cell": {"a": 6.188}, "sites": [["Na", "1a", 0, 0, 0], ["Au", "3c", 0, 0.5, 0.5], ["Zr", "1b", 0.5, 0.5, 0.5], ["Se", "4e", 0.2608, 0.2608, 0.2608]], "relaxed_in": "r²SCAN+rVV10", "starting_structure": "a calculated one from the Open Quantum Materials Database"}, "ground_state": {"method": "r²SCAN+rVV10", "program": "dft", "energy_above_hull_meV_per_atom": 173, "magnetic_order": "none"}, "notes_on_the_results": {"notes": ["Three bands meet at the valence top, to within 5 meV.", "The gap of these bands, 0.32 eV, is well under HSE06's with spin–orbit coupling, 0.91, so a light band's mass is probably too light.", "The remaining notes are on the crystal's structure and ground state.", "In r²SCAN+rVV10, a gap as narrow as this crystal's is often half the real one, or less."], "on_the_method": {"known_error": "These bands' gap is far from HSE06's, which our tests don't cover, and a light band's mass can then be off by a factor of two or more."}}, "run_times": {"this_property": ["r²SCAN+rVV10 single point with band energies, 2 runs (9 atoms, 5×5×5 k-mesh): 15 s (bands at 19 k-points) and 26 s (bands at 53 k-points) on 4 vCPUs (Intel Xeon).", "r²SCAN+rVV10 single point with band energies, 4 runs (9 atoms, 5×5×5 k-mesh): from 20 s (bands at 115 k-points) to 37 s (bands at 320 k-points) on 16 vCPUs (Intel Xeon), summing to 1.8 min.", "BoltzTraP2, band interpolation and Boltzmann transport (9 atoms, 4 bands, 238 irreducible k-points): 7 s on 4 vCPUs (AMD EPYC).", "Together these used 32 vCPU-minutes."]}}